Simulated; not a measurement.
{"formula": "NbOF3", "space_group": "Aem2", "property": "band gap under pressure", "method": {"name": "r²SCAN+rVV10, from cells of slightly less and more volume with the shape and atoms relaxed, at 0 K", "program": "dft", "known_error": "In our tests of r²SCAN on nine mostly stiff crystals without moments, the gap's dE/d ln V was on average 1.0 eV from the measured one and its dE/dP 7 meV per GPa, though a soft crystal's error per GPa can be many times that."}, "notes": ["Its molecules, chains or layers are only weakly bound to one another, so the modulus, and any slope per GPa, is rough.", "The remaining notes are on the crystal's structure and ground state.", "In a wide-gap oxide of Ti, V, Nb, Ta, Mo or W, the gap in r²SCAN+rVV10 is typically 0 to 15% below the measured edge of absorption, by our tests."], "caution": "Some of these results are doubtful; see the notes after them.", "structure": {"cell": {"a": 5.626, "b": 8.094, "c": 5.595}, "sites": [["Nb", "4c", 0.224, 0.25, 0], ["O", "4c", 0.001, 0.25, 0.2351], ["F", "4c", 0.497, 0.25, 0.7219], ["F", "8d", 0.264, 0.0215, 0.965]], "relaxed_in": "r²SCAN+rVV10", "starting_structure": "a calculated one from the Alexandria database"}, "values": {"gap_slope_with_pressure_meV_per_GPa": -28.3, "gap_slope_with_log_volume_eV": 1.05, "least_direct_gap_slope_with_log_volume_eV": 0.94, "hydrostatic_bulk_modulus_GPa": 37.2}, "ground_state": {"method": "r²SCAN+rVV10", "program": "dft", "energy_above_hull_meV_per_atom": 9, "band_gap_eV": 3.36, "magnetic_order": "none"}, "notes_on_the_results": {"notes": ["With 2% less and more volume (steps of 0.02 in ln V), and the shape and atoms relaxed, the pressure changes by +0.82 and −0.67 GPa, which is a bulk modulus of 37.2 GPa. Each 1% of volume changes a by 0.10%, b by 0.80% and c by 0.10%.", "The r²SCAN+rVV10 gap changes by −20 meV when squeezed and by +22 meV when stretched, so dE/d ln V is 1.05 eV and dE/dP is −28.3 meV per GPa.", "The least direct gap changes by −18 meV when squeezed and by +20 meV when stretched, so its dE/d ln V is 0.94 eV and its dE/dP is −25.4 meV per GPa.", "A slope of under 1 eV in the volume is within the method's error, so even its sign is unsure.", "The remaining notes are on the crystal's structure and ground state.", "The crystal lies 9 meV per atom above another structure of this formula, one from our own calculations in space group Cmcm."]}, "run_times": {"this_property": ["r²SCAN+rVV10 relaxation in a fixed cell, 6 runs (10 atoms, 300 k-points): from 5 s (1 step) to 17 s (6 steps) on 16 vCPUs (AMD EPYC), summing to 63 s.", "r²SCAN+rVV10 single point with band energies, 3 runs (10 atoms, 72 k-points): from 7 s (bands at 45 k-points) to 9 s (bands at 54 k-points) on 4 vCPUs (AMD EPYC), summing to 24 s.", "Together these used 18 vCPU-minutes."]}}